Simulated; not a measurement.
{"formula": "SrCoAl6", "space_group": "P4/mmm", "property": "orbital make-up of the electronic states", "method": {"name": "r²SCAN, with Löwdin's projections of the states", "program": "our DFT code", "known_error": "In our tests on 61 crystals, our DFT code and VASP agreed within 0.05 eV on a centre and 1 point on a share nine times in ten, but another choice of orbitals often changes a share by 10 to 60% of itself, and typically moves a centre by 0.1 eV, or by 0.3 for an early metal's d and 0.7 for a metal's p."}, "notes": ["Our DFT code projects the states on free atoms' orbitals, made orthogonal by Löwdin's method, and our own script averages over energy, so counts and shares are approximate.", "A shell's centre is the mean energy of the middle 80% of its filled states, over all its element's atoms, and its marks are the means around their 10% and 90% points. Its count includes its share of the bonds, so a formally empty shell has one too.", "Energies are from the Fermi level, and states are counted down to −12 eV, or −17 for Al 3p. A shell may have gaps between its marks, so its centre is a mean and needn't be a level. Weight in a distant band can pull a mark far out, and the centre too.", "Densities of states are of both spins, and are converged to about 5%, except beside narrow peaks and in dips. Those at the Fermi level are averaged over about 0.1 eV, so beside a steep edge they take in its tail.", "The rest of the states lies in shells that aren't named, such as most elements' outer s, or in no orbital, as between the atoms. Most metals' empty p shells aren't projected on, so their neighbours' counts and shares take in part of that weight.", "The empty d shell of Sr is projected on for the shares, and not for the counts.", "The d shell of Sr is wide enough to take in part of the neighbours' states, so its weight at the Fermi level can be too high.", "The remaining notes are on the crystal's structure and ground state.", "r²SCAN puts the magnetic metals Cr, Fe and Co too low in energy beside many of their compounds, so one that has been made can seem unstable, most of all where that element is among its competing phases."], "values": {"filled_shells": {"Co 3d": {"electrons_per_atom": 8.1, "centre_eV": -1.33, "lower_mark_eV": -2.7, "upper_mark_eV": -0.5}, "Al 3p": {"electrons_per_atom": 2.3, "centre_eV": -2.99, "lower_mark_eV": -6.9, "upper_mark_eV": -0.6}}, "states_at_the_fermi_level_per_eV_per_atom": 0.4, "mean_states_per_eV_per_atom_in_ranges_from_the_fermi_level": {"−1.5 to 0 eV": 0.78, "−0.3 to 0 eV": 0.46, "0 to 0.3 eV": 0.38, "0 to 1.5 eV": 0.25}, "shares_at_the_fermi_level_percent": {"Al 3p": 55, "Co 3d": 25, "Sr 4d": 11, "the rest": 9}, "states_at_the_fermi_level_per_eV_per_atom_of_its_element": {"Sr 4d": 0.34, "Co 3d": 0.78, "Al 3p": 0.29}}, "structure": {"cell": {"a": 4.204, "c": 8.56}, "sites": [["Sr", "1a", 0, 0, 0], ["Co", "1b", 0, 0, 0.5], ["Al", "2h", 0.5, 0.5, 0.151], ["Al", "4i", 0, 0.5, 0.3474]], "relaxed_in": "r²SCAN", "starting_structure": "a guess, made by putting other elements into a known structure and scaling its cell"}, "ground_state": {"method": "r²SCAN", "program": "our DFT code", "energy_above_hull_meV_per_atom": 129, "magnetic_order": "none"}, "notes_on_the_results": {"notes": ["Within 1.5 eV of the Fermi level the density of states, per eV and atom and averaged over about 0.1 eV, is highest (1.32) at −1.10 eV. It stays above half of that from −1.28 to −0.38 eV. Within 1.5 eV of the Fermi level it is lowest (0.15) at +1.10 eV."]}, "run_times": {"this_property": ["Our DFT code, r²SCAN single point with density of states, 2 runs (8 atoms, 324 k-points, 2,048-point k-mesh for the density of states): 9 to 12 s each on 16 vCPUs (AMD EPYC).", "Of these, the runs added for the analysis of the shells (methods run: r²SCAN) used 3.2 vCPU-minutes.", "Of these, the runs added for the analysis of the Fermi level (methods run: r²SCAN) used 2.4 vCPU-minutes.", "A calculation may also rest on runs that weren't added for it."]}}